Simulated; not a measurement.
{"formula": "Ba2Mg2P3", "space_group": "C2/m", "property": "surface energy and band edges", "of": {"face": "(1 0 0)", "termination": "Ba, with P at 1.71 Å beneath it as cut"}, "method": {"name": "r²SCAN+rVV10 on a slab, with HSE06 for the band edges that are marked so", "program": "dft", "known_error": "In our tests on ten faces, ionisation energies were on average 0.4 eV off in HSE06 and 0.8 in r²SCAN, and up to 1.1 and 1.7 too low (MgO), and seven faces' affinities 0.3 and 0.4 eV off on average, and up to 0.9 and 1.2; the surface energy is untested."}, "notes": ["The band edges are the crystal's own, and leave out the face's states in the gap.", "The cut isn't flat, but goes round some atoms.", "The cut breaks 14.7 Ba–P (3.22 to 3.31 Å) bonds per nm², for the two new faces together.", "The slab is bare and stoichiometric. A learned potential (PET-OMat) chose its cut and starting positions, from which r²SCAN+rVV10 relaxed it, with its middle held. A reconstruction may have been missed."], "caution": "Some of these results are doubtful; see the notes after them.", "values": {"surface_energy_J_per_m2": 0.76, "ionisation_energy_eV": 1.91, "electron_affinity_eV": 1.35, "ionisation_energy_hse06_eV": 1.77, "electron_affinity_hse06_eV": 0.84, "gap_at_face_eV": 0.13, "filled_surface_states_above_valence_top_eV": 0.2, "empty_surface_states_below_conduction_bottom_eV": 0.24, "tensile_surface_stress_averaged_over_directions_N_per_m": 0.6, "outer_atoms_move_out_from_slab_middle_A": {"Ba": -0.31}}, "structure": {"cell": {"a": 16.859, "b": 4.404, "c": 12.361, "beta": 126.41}, "sites": [["Ba", "4i", 0.1146, 0, 0.4621], ["Ba", "4i", 0.2272, 0, 0.8285], ["Mg", "4i", 0.0859, 0, 0.1501], ["Mg", "4i", 0.4644, 0, 0.1821], ["P", "4i", 0.1073, 0, 0.9564], ["P", "4i", 0.3529, 0, 0.7095], ["P", "4i", 0.4385, 0, 0.3881]], "relaxed_in": "r²SCAN+rVV10", "starting_structure": "a calculated one from the Alexandria database", "slab": {"atoms": 42, "thickness_A": 20.4, "surface_cell": {"a": 4.4, "b": 12.36, "gamma": 90.0}}}, "ground_state": {"method": "r²SCAN+rVV10", "program": "dft", "energy_above_hull_meV_per_atom": 11, "magnetic_order": "none"}, "notes_on_the_results": {"notes": ["Those differ slightly, which adds to the error of any difference between the runs, and can by itself fail a check.", "HSE06 was run on a mesh that is coarse for a slab with no gap, so its band edges are less sure.", "HSE06 changes the step in potential across the face by 0.4 eV, far more than usual, so its band edges are less sure.", "The remaining notes are on the crystal's structure and ground state.", "At its size, the gap in r²SCAN+rVV10 is typically 20 to 40% too narrow, by our tests, and can be under half the real one."]}, "run_times": {"this_property": ["The learned potential PET-OMat, first guess at the structure, which DFT may not use (14 atoms): 10 s on 4 vCPUs (AMD EPYC).", "The learned potential PET-OMat, screening and relaxations of candidate slabs, 3 runs (at most 128 atoms): from 43 s (1 face) to 6.2 min (16 faces) on 16 vCPUs, summing to 7.7 min.", "r²SCAN+rVV10 relaxation in a fixed cell, 7 runs (cell with vacuum): from 25 s (28 atoms, 10 k-points, 5 steps) to 48 s (42 atoms, 15 k-points, 6 steps) on 16 vCPUs (AMD EPYC), summing to 3.8 min.", "r²SCAN+rVV10 single point, 3 runs (cell with vacuum): from 50 s (28 atoms, 10 k-points) to 2.4 min (42 atoms, 65 k-points) on 16 vCPUs (AMD EPYC), summing to 4.5 min.", "r²SCAN+rVV10 single point, 11 runs: from 10 s (14 atoms, 126 k-points) to 2.6 min (42 atoms, 91 k-points, cell with vacuum) on 16 vCPUs (AMD EPYC), summing to 6.7 min.", "r²SCAN+rVV10 single point (28 atoms, 8 k-points, cell with vacuum): 27 s on 4 vCPUs (AMD EPYC).", "r²SCAN+rVV10 single point with band energies (42 atoms, 65 k-points, bands at 21 k-points, cell with vacuum): 3.2 min on 16 vCPUs (AMD EPYC).", "HSE06 single point with band energies (14 atoms, 48 k-points, bands at 3 k-points): 26 s on 16 vCPUs (AMD EPYC).", "r²SCAN+rVV10 single point with band energies (14 atoms, 48 k-points, bands at 1 k-point): 14 s on 4 vCPUs (AMD EPYC).", "r²SCAN+rVV10 single point with band energies, 3 runs: from 6 s (14 atoms, 81 k-points, bands at 1 k-point) to 98 s (42 atoms, 28 k-points, bands at 32 k-points, cell with vacuum) on 16 vCPUs (AMD EPYC), summing to 2.5 min.", "HSE06 single point (28 atoms, 10 k-points, cell with vacuum): 34 min on 16 vCPUs (AMD EPYC).", "HSE06 single point, 2 runs (28 atoms, 8 k-points, cell with vacuum): 70 to 72 s each on 16 vCPUs (AMD EPYC).", "Together these used 17 vCPU-hours.", "These runs were for 3 cuts of its faces together."]}}